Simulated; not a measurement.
{"formula": "C4H2O4", "space_group": "P2_1/m", "property": "Bader charges", "method": {"name": "r²SCAN+rVV10, with Bader's analysis of the density", "program": "our DFT code", "known_error": "In our tests on over 100 crystals, our DFT code's and VASP's mean charges of an element differed by 0.01 e in the median, and by about 0.3 e at most, in perchlorates, where our DFT code's match a calculation with all the electrons."}, "notes": ["Sites are numbered by element in the order of the structure's list, and are given only where an element's atoms differ by 0.05 e or more.", "A Bader charge is not an oxidation state: in a salt it's usually smaller, and in an alloy it also counts how the atoms share the space.", "Our own script averages the atoms' charges, and gives any maximum of the density on a bond between two like atoms of a non-metal or metalloid to those atoms.", "The remaining notes are on the crystal's structure and ground state.", "In a crystal of molecules, the gap in r²SCAN+rVV10 was typically 35 to 45% narrower than by G₀W₀ in our tests."], "values": {"mean_charges_e": {"C": 0.9, "H": 0.66, "O": -1.23}, "charges_of_unlike_sites_e": {"C1": 1.0, "C2": 1.0, "C3": 0.8, "C4": 0.79}, "mean_basin_volumes_Å3": {"C": 7.2, "H": 1.2, "O": 15.4}}, "structure": {"cell": {"a": 6.055, "b": 5.09, "c": 6.069, "beta": 90.06}, "sites": [["C", "2e", 0.0788, 0.25, 0.1866], ["C", "2e", 0.1785, 0.25, 0.4112], ["C", "2e", 0.3015, 0.25, 0.095], ["C", "2e", 0.3959, 0.25, 0.3092], ["H", "2e", 0.2673, 0.25, 0.7779], ["H", "2e", 0.7149, 0.25, 0.2721], ["O", "2e", 0.1051, 0.25, 0.601], ["O", "2e", 0.3875, 0.25, 0.902], ["O", "2e", 0.5909, 0.25, 0.3922], ["O", "2e", 0.8904, 0.25, 0.1087]], "relaxed_in": "r²SCAN+rVV10", "starting_structure": "a calculated one from the Materials Project"}, "ground_state": {"method": "r²SCAN+rVV10", "program": "our DFT code", "energy_above_hull_meV_per_atom": 303, "magnetic_order": "none"}, "run_times": {"this_property": ["Our DFT code, r²SCAN+rVV10 single point with Bader charges (20 atoms, 180 k-points): 13 s on 16 vCPUs (Intel Xeon)."]}}